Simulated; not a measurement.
{"formula": "C6H5NO5S", "space_group": "P-1", "property": "refractive index and optical absorption", "method": {"name": "r²SCAN+rVV10 by independent particles, moved to HSE06's gap, without excitons, local fields, phonons or spin–orbit coupling", "program": "dft", "known_error": "In our tests on three crystals of molecules or rare-gas atoms the refractive index was 6 to 9% too high, partly because their relaxed cells are denser than the measured ones."}, "notes": ["Local fields, which are strong in a molecule or a molecular ion, would lower the index most along its bonds, and can halve the birefringence, though they hardly changed a carbonate's.", "The onsets rest on HSE06's gap, which is too narrow in such crystals, and leave out excitons, which lower a real edge and so take back much of that error, or reverse it. In our two tests, that gap lay 0.3 and 0.4 eV above the measured edge of absorption.", "Coordinates of k are in the reciprocal axes of the conventional cell.", "The remaining notes are on the crystal's structure and ground state.", "In a crystal of molecules, the gap in r²SCAN+rVV10 was typically 35 to 45% narrower than by G₀W₀ in our tests."], "values": {"refractive_index_at_long_wavelengths": 1.73, "electronic_permittivity": 2.98, "refractive_index_at_589_nm": 1.76, "refractive_index_at_589_nm_by_polarisation": {"at 44° from c": 1.56, "at 46° from a": 1.83, "at 26° from b": 1.88}, "birefringence_at_long_wavelengths": 0.287, "birefringence_at_589_nm": 0.317, "abbe_number": 30, "onset_of_direct_absorption_at_1_per_μm_eV": 4.81, "onset_above_band_gap_eV": 0.04, "onset_of_direct_absorption_at_10_per_μm_eV": 5.1, "direct_absorption_at_589_nm_per_μm": 0, "efficiency_of_an_ideal_solar_cell_0.5_μm_thick_by_direct_absorption_percent": 0.0}, "structure": {"cell": {"a": 6.721, "b": 7.773, "c": 8.622, "alpha": 61.34, "beta": 84.53, "gamma": 65.39}, "sites": [["C", "2i", 0.0962, 0.1975, 0.2693], ["C", "2i", 0.0911, 0.471, 0.3218], ["C", "2i", 0.1278, 0.4017, 0.7498], ["C", "2i", 0.1241, 0.6803, 0.8044], ["C", "2i", 0.2359, 0.4801, 0.8103], ["C", "2i", 0.2507, 0.7532, 0.875], ["H", "2i", 0.1892, 0.5174, 0.3732], ["H", "2i", 0.2126, 0.2448, 0.7572], ["H", "2i", 0.2242, 0.879, 0.0282], ["H", "2i", 0.3543, 0.1849, 0.3875], ["H", "2i", 0.4077, 0.3842, 0.8663], ["O", "2i", 0.1201, 0.8184, 0.3775], ["O", "2i", 0.1415, 0.8299, 0.9793], ["O", "2i", 0.3373, 0.9437, 0.1395], ["O", "2i", 0.4365, 0.7318, 0.8425], ["O", "2i", 0.4476, 0.8516, 0.4389], ["N", "2i", 0.1925, 0.2771, 0.3307], ["S", "2i", 0.2664, 0.9248, 0.3104]], "relaxed_in": "r²SCAN+rVV10", "starting_structure": "a measured one from the Crystallography Open Database"}, "ground_state": {"method": "r²SCAN+rVV10", "program": "dft", "energy_above_hull_meV_per_atom": 213, "magnetic_order": "none"}, "notes_on_the_results": {"notes": ["Every transition is moved up by 1.20 eV, which makes the least direct gap 4.81 eV, as in HSE06. The band gap in HSE06 is 4.77 eV, and without phonons nothing is absorbed between the two.", "The transition across r²SCAN+rVV10's least direct gap, at the zone-boundary point k = (0.5, 0, −0.5), is forbidden or nearly so: its Kane energy 2|p|²/m is under 0.01 eV. The first transition at that point whose mean Kane energy is 1 eV or more lies 0.66 eV higher.", "Some polarisation reaches 1 per μm at 4.81 eV, and at 5.08 eV all of them do, a spread of 0.27 eV. The first polarisation lies at 11° from b and the last at 46° from c, 87° apart.", "Up to 12 eV, the mean ε₂, smoothed by 0.1 eV, has 5 peaks, of which the lowest in energy and the most prominent are 3.0 at 5.5 eV, 3.3 at 5.9 eV, 3.3 at 6.8 eV and 1.4 at 8.9 eV.", "The remaining notes are on the crystal's structure and ground state.", "Its volume ends 5% smaller than in the measured structure from which it began. The calculation leaves out thermal and zero-point expansion."]}, "run_times": {"this_property": ["HSE06 single point with band energies (36 atoms, 18 k-points, bands at 8 k-points): 26 s on 16 vCPUs (AMD EPYC).", "r²SCAN+rVV10 single point with independent-particle optics (36 atoms, 60 k-points, 157 bands, k·p interpolation between the k-points): 23 s on 16 vCPUs (AMD EPYC).", "r²SCAN+rVV10 single point with independent-particle optics (36 atoms, 60 k-points, 1 k-point for the optics, 55 empty bands): 22 s on 16 vCPUs (AMD EPYC).", "Together these used 19 vCPU-minutes."]}}